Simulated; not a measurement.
{"formula": "C7H15B10N", "space_group": "P-1", "property": "Bader charges", "method": {"name": "r²SCAN+rVV10, with Bader's analysis of the density", "program": "our DFT code", "known_error": "In our tests on over 100 crystals, our DFT code's and VASP's mean charges of an element differed by 0.01 e in the median, and by about 0.3 e at most, in perchlorates, where our DFT code's match a calculation with all the electrons."}, "notes": ["Sites are numbered by element in the order of the structure's list, and are given only where an element's atoms differ by 0.05 e or more.", "A Bader charge is not an oxidation state: in a salt it's usually smaller, and in an alloy it also counts how the atoms share the space.", "Our own script averages the atoms' charges, and gives any maximum of the density on a bond between two like atoms of a non-metal or metalloid to those atoms.", "The remaining notes are on the crystal's structure and ground state.", "In a crystal of molecules, the gap in r²SCAN+rVV10 was typically 35 to 45% narrower than by G₀W₀ in our tests."], "values": {"mean_charges_e": {"C": -0.23, "H": -0.36, "B": 0.84, "N": -1.3}, "charges_of_unlike_sites_e": {"C1": 0.01, "C2": -0.02, "C3": -1.29, "C4": 0.59, "C5": -0.02, "C6": 0.53, "C7": -1.42, "H1": 0.09, "H2": -0.6, "H3": -0.6, "H4": 0.08, "H5": -0.6, "H6": -0.6, "H7": 0.09, "H8": -0.6, "H9": -0.59, "H10": 0.19, "H11": -0.59, "H12": -0.6, "H13": 0.09, "H14": -0.6, "H15": -0.61, "B1": 0.89, "B2": 0.88, "B3": 0.64, "B4": 1.08, "B5": 0.65, "B6": 1.09, "B7": 0.67, "B8": 0.64, "B9": 0.91, "B10": 0.93}, "mean_basin_volumes_Å3": {"C": 10.1, "H": 9.5, "B": 6.0, "N": 15.3}}, "structure": {"cell": {"a": 7.141, "b": 7.558, "c": 10.924, "alpha": 99.99, "beta": 91.34, "gamma": 90.64}, "sites": [["C", "2i", 0.0242, 0.0656, 0.3108], ["C", "2i", 0.0673, 0.8995, 0.2409], ["C", "2i", 0.12, 0.818, 0.7353], ["C", "2i", 0.1329, 0.1266, 0.4181], ["C", "2i", 0.2144, 0.8035, 0.2797], ["C", "2i", 0.314, 0.8757, 0.3875], ["C", "2i", 0.3422, 0.8282, 0.6967], ["H", "2i", -0.01, 0.847, 0.1558], ["H", "2i", 0.021, 0.1608, 0.0587], ["H", "2i", 0.0935, 0.4423, 0.2757], ["H", "2i", 0.1065, 0.2559, 0.4751], ["H", "2i", 0.1666, 0.627, 0.5261], ["H", "2i", 0.1532, 0.4625, 0.945], ["H", "2i", 0.2533, 0.6761, 0.226], ["H", "2i", 0.2643, 0.3242, 0.6762], ["H", "2i", 0.2852, 0.0796, 0.8703], ["H", "2i", 0.3707, 0.923, 0.6352], ["H", "2i", 0.3652, 0.123, 0.1742], ["H", "2i", 0.3874, 0.8032, 0.0406], ["H", "2i", 0.4328, 0.8061, 0.4197], ["H", "2i", 0.439, 0.4096, 0.3935], ["H", "2i", 0.4382, 0.5117, 0.1264], ["B", "2i", 0.0627, 0.6044, 0.7522], ["B", "2i", 0.107, 0.7755, 0.8831], ["B", "2i", 0.2058, 0.5602, 0.8782], ["B", "2i", 0.2116, 0.6436, 0.6322], ["B", "2i", 0.2701, 0.4789, 0.7222], ["B", "2i", 0.2838, 0.9214, 0.844], ["B", "2i", 0.3418, 0.7581, 0.9348], ["B", "2i", 0.443, 0.5742, 0.8357], ["B", "2i", 0.4465, 0.6259, 0.6834], ["B", "2i", 0.4906, 0.7969, 0.8139], ["N", "2i", 0.274, 0.0343, 0.4564]], "relaxed_in": "r²SCAN+rVV10", "starting_structure": "a measured one from the Crystallography Open Database"}, "ground_state": {"method": "r²SCAN+rVV10", "program": "our DFT code", "energy_above_hull_meV_per_atom": 202, "magnetic_order": "none"}, "notes_on_the_results": {"notes": ["The remaining notes are on the crystal's structure and ground state.", "Its volume ends 5% smaller than in the measured structure from which it began. The calculation leaves out thermal and zero-point expansion."]}, "run_times": {"this_property": ["Our DFT code, r²SCAN+rVV10 single point with Bader charges (66 atoms, 72 k-points): 62 s on 16 vCPUs (AMD EPYC)."]}}